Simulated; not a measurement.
{"series": "Core levels after adsorption of aniline on amorphous HfO₂", "what_changes": "how the surface is ended", "about": "These values are gathered from the members' own records, and the series may have further members that aren't given here. A pair of members is compared in the methods that have both. The methods disagree on it if two put it in opposite orders, each by more than any stated margin, and it's otherwise too close to tell if one is within that margin. Signs are counted likewise. A percentage is null where the mean size is within the margin. Agreement between methods doesn't show that they're right.", "quantities": [{"quantity": "N 1s binding energy from the clean face's vacuum level, in eV", "methods_and_checks": ["Plane-wave PAW DFT in VASP 6.6.1, as the difference of total energies with and without a core hole, corrected on a surface for the hole's periodic images. Each functional takes the same structure, which r²SCAN+rVV10 in our DFT code relaxed, mostly from a learned potential's proposal. Each element's binding energies are tied to one measured line, so the functionals' agreement on their size shows little, and it's their changes between members that test them. The runs have a frozen core, and on our test molecules r²SCAN's 2p shifts of Al, Si, P and S were on average 6 to 7% larger than all-electron PySCF's, by up to 0.6 eV, and some metals' were off by as large a share or more. A small shift whose initial- and final-state parts nearly cancel can be off by a larger one. A member with unlike atoms of an element gives the sort that its note names. Unless the quantity names an element, that atom can be of another element from one member to the next, as the one that binds comes first. Outside metals each face has its own zero, its vacuum level, so a change of binding energy between faces includes that of their potentials, and spectra wouldn't show it as it stands. Members can differ in their site and coverage, and their own records have the known errors."], "members": [{"member": "amorphous HfO₂ with 6.7 F per nm²", "note": "1s of N in aniline, bonded to 2 H and C, and to Hf of the surface; its sort is unchecked against measurements", "r²SCAN": 406.58, "HSE06": 406.64, "PBEsol": 406.52}, {"member": "amorphous HfO₂ with 6.7 OH per nm²", "note": "1s of N in aniline, bonded to 2 H and C, and to Hf of the surface; its sort is unchecked against measurements", "r²SCAN": 404.33, "HSE06": 404.38, "PBEsol": 404.29}], "agreement": {"margin": 0.1, "all methods": {"on_each_member's_sign": {"agree": 2, "disagree": 0}, "on_each_pair's_order": {"agree": 1, "disagree": 0}}, "HSE06 against r²SCAN": {"on_each_member's_sign": {"agree": 2, "disagree": 0}, "on_each_pair's_order": {"agree": 1, "disagree": 0}, "mean_difference": 0.055, "mean_absolute_difference_as_percent_of_the_mean_size": 0.0, "mean_absolute_difference_in_changes_between_members_as_percent_of_their_mean_size": 0.4}, "PBEsol against r²SCAN": {"on_each_member's_sign": {"agree": 2, "disagree": 0}, "on_each_pair's_order": {"agree": 1, "disagree": 0}, "mean_difference": -0.05, "mean_absolute_difference_as_percent_of_the_mean_size": 0.0, "mean_absolute_difference_in_changes_between_members_as_percent_of_their_mean_size": 0.9}}}, {"quantity": "shift from free aniline's N bonded to 2 H and C, in eV", "methods_and_checks": ["Plane-wave PAW DFT in VASP 6.6.1, as the difference of total energies with and without a core hole, corrected on a surface for the hole's periodic images. Each functional takes the same structure, which r²SCAN+rVV10 in our DFT code relaxed, mostly from a learned potential's proposal. Each element's binding energies are tied to one measured line, so the functionals' agreement on their size shows little, and it's their changes between members that test them. The runs have a frozen core, and on our test molecules r²SCAN's 2p shifts of Al, Si, P and S were on average 6 to 7% larger than all-electron PySCF's, by up to 0.6 eV, and some metals' were off by as large a share or more. A small shift whose initial- and final-state parts nearly cancel can be off by a larger one. A member with unlike atoms of an element gives the sort that its note names. Unless the quantity names an element, that atom can be of another element from one member to the next, as the one that binds comes first. Outside metals each face has its own zero, its vacuum level, so a change of binding energy between faces includes that of their potentials, and spectra wouldn't show it as it stands. Members can differ in their site and coverage, and their own records have the known errors."], "members": [{"member": "amorphous HfO₂ with 6.7 F per nm²", "note": "1s of N in aniline, bonded to 2 H and C, and to Hf of the surface; counted from free aniline's N bonded to 2 H and C; its sort is unchecked against measurements", "r²SCAN": 1.3, "HSE06": 1.36, "PBEsol": 1.21}, {"member": "amorphous HfO₂ with 6.7 OH per nm²", "note": "1s of N in aniline, bonded to 2 H and C, and to Hf of the surface; counted from free aniline's N bonded to 2 H and C; its sort is unchecked against measurements", "r²SCAN": -0.96, "HSE06": -0.89, "PBEsol": -1.02}], "agreement": {"margin": 0.1, "all methods": {"on_each_member's_sign": {"agree": 2, "disagree": 0}, "on_each_pair's_order": {"agree": 1, "disagree": 0}}, "HSE06 against r²SCAN": {"on_each_member's_sign": {"agree": 2, "disagree": 0}, "on_each_pair's_order": {"agree": 1, "disagree": 0}, "mean_difference": 0.065, "mean_absolute_difference_as_percent_of_the_mean_size": 5.8, "mean_absolute_difference_in_changes_between_members_as_percent_of_their_mean_size": 0.4}, "PBEsol against r²SCAN": {"on_each_member's_sign": {"agree": 2, "disagree": 0}, "on_each_pair's_order": {"agree": 1, "disagree": 0}, "mean_difference": -0.075, "mean_absolute_difference_as_percent_of_the_mean_size": 6.6, "mean_absolute_difference_in_changes_between_members_as_percent_of_their_mean_size": 1.3}}}, {"quantity": "C 1s binding energy from the clean face's vacuum level, in eV", "methods_and_checks": ["Plane-wave PAW DFT in VASP 6.6.1, as the difference of total energies with and without a core hole, corrected on a surface for the hole's periodic images. Each functional takes the same structure, which r²SCAN+rVV10 in our DFT code relaxed, mostly from a learned potential's proposal. Each element's binding energies are tied to one measured line, so the functionals' agreement on their size shows little, and it's their changes between members that test them. The runs have a frozen core, and on our test molecules r²SCAN's 2p shifts of Al, Si, P and S were on average 6 to 7% larger than all-electron PySCF's, by up to 0.6 eV, and some metals' were off by as large a share or more. A small shift whose initial- and final-state parts nearly cancel can be off by a larger one. A member with unlike atoms of an element gives the sort that its note names. Unless the quantity names an element, that atom can be of another element from one member to the next, as the one that binds comes first. Outside metals each face has its own zero, its vacuum level, so a change of binding energy between faces includes that of their potentials, and spectra wouldn't show it as it stands. Members can differ in their site and coverage, and their own records have the known errors."], "members": [{"member": "amorphous HfO₂ with 6.7 F per nm²", "note": "1s of C in aniline, bonded to 2 C and N; its sort is unchecked against measurements", "r²SCAN": 292.07, "HSE06": 292.17, "PBEsol": 292.06}, {"member": "amorphous HfO₂ with 6.7 OH per nm²", "note": "1s of C in aniline, bonded to 2 C and N; its sort is unchecked against measurements", "r²SCAN": 290.55, "HSE06": 290.64, "PBEsol": 290.54}], "agreement": {"margin": 0.1, "all methods": {"on_each_member's_sign": {"agree": 2, "disagree": 0}, "on_each_pair's_order": {"agree": 1, "disagree": 0}}, "HSE06 against r²SCAN": {"on_each_member's_sign": {"agree": 2, "disagree": 0}, "on_each_pair's_order": {"agree": 1, "disagree": 0}, "mean_difference": 0.095, "mean_absolute_difference_as_percent_of_the_mean_size": 0.0, "mean_absolute_difference_in_changes_between_members_as_percent_of_their_mean_size": 0.7}, "PBEsol against r²SCAN": {"on_each_member's_sign": {"agree": 2, "disagree": 0}, "on_each_pair's_order": {"agree": 1, "disagree": 0}, "mean_difference": -0.01, "mean_absolute_difference_as_percent_of_the_mean_size": 0.0, "mean_absolute_difference_in_changes_between_members_as_percent_of_their_mean_size": 0.0}}}, {"quantity": "shift from free aniline's C bonded to N and 2 C, in eV", "methods_and_checks": ["Plane-wave PAW DFT in VASP 6.6.1, as the difference of total energies with and without a core hole, corrected on a surface for the hole's periodic images. Each functional takes the same structure, which r²SCAN+rVV10 in our DFT code relaxed, mostly from a learned potential's proposal. Each element's binding energies are tied to one measured line, so the functionals' agreement on their size shows little, and it's their changes between members that test them. The runs have a frozen core, and on our test molecules r²SCAN's 2p shifts of Al, Si, P and S were on average 6 to 7% larger than all-electron PySCF's, by up to 0.6 eV, and some metals' were off by as large a share or more. A small shift whose initial- and final-state parts nearly cancel can be off by a larger one. A member with unlike atoms of an element gives the sort that its note names. Unless the quantity names an element, that atom can be of another element from one member to the next, as the one that binds comes first. Outside metals each face has its own zero, its vacuum level, so a change of binding energy between faces includes that of their potentials, and spectra wouldn't show it as it stands. Members can differ in their site and coverage, and their own records have the known errors."], "members": [{"member": "amorphous HfO₂ with 6.7 F per nm²", "note": "1s of C in aniline, bonded to 2 C and N; counted from free aniline's C bonded to N and 2 C; its sort is unchecked against measurements", "r²SCAN": 0.74, "HSE06": 0.76, "PBEsol": 0.66}, {"member": "amorphous HfO₂ with 6.7 OH per nm²", "note": "1s of C in aniline, bonded to 2 C and N; counted from free aniline's C bonded to N and 2 C; its sort is unchecked against measurements", "r²SCAN": -0.79, "HSE06": -0.76, "PBEsol": -0.86}], "agreement": {"margin": 0.1, "all methods": {"on_each_member's_sign": {"agree": 2, "disagree": 0}, "on_each_pair's_order": {"agree": 1, "disagree": 0}}, "HSE06 against r²SCAN": {"on_each_member's_sign": {"agree": 2, "disagree": 0}, "on_each_pair's_order": {"agree": 1, "disagree": 0}, "mean_difference": 0.025, "mean_absolute_difference_as_percent_of_the_mean_size": 3.3, "mean_absolute_difference_in_changes_between_members_as_percent_of_their_mean_size": 0.7}, "PBEsol against r²SCAN": {"on_each_member's_sign": {"agree": 2, "disagree": 0}, "on_each_pair's_order": {"agree": 1, "disagree": 0}, "mean_difference": -0.075, "mean_absolute_difference_as_percent_of_the_mean_size": 9.8, "mean_absolute_difference_in_changes_between_members_as_percent_of_their_mean_size": 0.7}}}, {"quantity": "shift from free aniline's C bonded to H and 2 C, in eV", "methods_and_checks": ["Plane-wave PAW DFT in VASP 6.6.1, as the difference of total energies with and without a core hole, corrected on a surface for the hole's periodic images. Each functional takes the same structure, which r²SCAN+rVV10 in our DFT code relaxed, mostly from a learned potential's proposal. Each element's binding energies are tied to one measured line, so the functionals' agreement on their size shows little, and it's their changes between members that test them. The runs have a frozen core, and on our test molecules r²SCAN's 2p shifts of Al, Si, P and S were on average 6 to 7% larger than all-electron PySCF's, by up to 0.6 eV, and some metals' were off by as large a share or more. A small shift whose initial- and final-state parts nearly cancel can be off by a larger one. A member with unlike atoms of an element gives the sort that its note names. Unless the quantity names an element, that atom can be of another element from one member to the next, as the one that binds comes first. Outside metals each face has its own zero, its vacuum level, so a change of binding energy between faces includes that of their potentials, and spectra wouldn't show it as it stands. Members can differ in their site and coverage, and their own records have the known errors."], "members": [{"member": "amorphous HfO₂ with 6.7 F per nm²", "note": "1s of C in aniline, bonded to H and 2 C; counted from free aniline's C bonded to H and 2 C (the one at 290.08 eV in r²SCAN, 1.39 and 1.39 Å from its heavy neighbours); its sort is unchecked against measurements. Of its like atoms that share a line, only the one with the hole gives the shift. They differ in the gas, so a step to another member can include a change of atom.", "r²SCAN": 0.66, "HSE06": 0.68, "PBEsol": 0.57}, {"member": "amorphous HfO₂ with 6.7 OH per nm²", "note": "1s of C in aniline, bonded to H and 2 C; counted from free aniline's C bonded to H and 2 C (the one at 289.86 eV in r²SCAN, 1.39 and 1.40 Å from its heavy neighbours); its sort is unchecked against measurements. Of its like atoms that share a line, only the one with the hole gives the shift. They differ in the gas, so a step to another member can include a change of atom.", "r²SCAN": -0.4, "HSE06": -0.37, "PBEsol": -0.5}], "agreement": {"margin": 0.1, "all methods": {"on_each_member's_sign": {"agree": 2, "disagree": 0}, "on_each_pair's_order": {"agree": 1, "disagree": 0}}, "HSE06 against r²SCAN": {"on_each_member's_sign": {"agree": 2, "disagree": 0}, "on_each_pair's_order": {"agree": 1, "disagree": 0}, "mean_difference": 0.025, "mean_absolute_difference_as_percent_of_the_mean_size": 4.7, "mean_absolute_difference_in_changes_between_members_as_percent_of_their_mean_size": 0.9}, "PBEsol against r²SCAN": {"on_each_member's_sign": {"agree": 2, "disagree": 0}, "on_each_pair's_order": {"agree": 1, "disagree": 0}, "mean_difference": -0.095, "mean_absolute_difference_as_percent_of_the_mean_size": 17.9, "mean_absolute_difference_in_changes_between_members_as_percent_of_their_mean_size": 0.9}}}, {"quantity": "shift from the substrate's own line, of a surface atom that the species has changed, in eV", "methods_and_checks": ["Plane-wave PAW DFT in VASP 6.6.1, as the difference of total energies with and without a core hole, corrected on a surface for the hole's periodic images. Each functional takes the same structure, which r²SCAN+rVV10 in our DFT code relaxed, mostly from a learned potential's proposal. Each element's binding energies are tied to one measured line, so the functionals' agreement on their size shows little, and it's their changes between members that test them. The runs have a frozen core, and on our test molecules r²SCAN's 2p shifts of Al, Si, P and S were on average 6 to 7% larger than all-electron PySCF's, by up to 0.6 eV, and some metals' were off by as large a share or more. A small shift whose initial- and final-state parts nearly cancel can be off by a larger one. A member with unlike atoms of an element gives the sort that its note names. Unless the quantity names an element, that atom can be of another element from one member to the next, as the one that binds comes first. Outside metals each face has its own zero, its vacuum level, so a change of binding energy between faces includes that of their potentials, and spectra wouldn't show it as it stands. Members can differ in their site and coverage, and their own records have the known errors."], "members": [{"member": "amorphous HfO₂ with 6.7 F per nm²", "note": "4f7/2 of surface Hf bonded to 3 O and 4 F, and to N of the species; its sort is unchecked against measurements", "r²SCAN": 0.77, "HSE06": 0.79, "PBEsol": 0.71}, {"member": "amorphous HfO₂ with 6.7 OH per nm²", "note": "4f7/2 of surface Hf bonded to 6 O, and to N of the species; its sort is unchecked against measurements", "r²SCAN": 0.31, "HSE06": 0.33, "PBEsol": 0.28}], "agreement": {"margin": 0.1, "all methods": {"on_each_member's_sign": {"agree": 2, "disagree": 0}, "on_each_pair's_order": {"agree": 1, "disagree": 0}}, "HSE06 against r²SCAN": {"on_each_member's_sign": {"agree": 2, "disagree": 0}, "on_each_pair's_order": {"agree": 1, "disagree": 0}, "mean_difference": 0.02, "mean_absolute_difference_as_percent_of_the_mean_size": 3.7, "mean_absolute_difference_in_changes_between_members_as_percent_of_their_mean_size": 0.0}, "PBEsol against r²SCAN": {"on_each_member's_sign": {"agree": 2, "disagree": 0}, "on_each_pair's_order": {"agree": 1, "disagree": 0}, "mean_difference": -0.045, "mean_absolute_difference_as_percent_of_the_mean_size": 8.3, "mean_absolute_difference_in_changes_between_members_as_percent_of_their_mean_size": 6.5}}}]}